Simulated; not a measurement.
{"formula": "AgIO3", "space_group": "Pbca", "property": "an insulator's optical gap, which is its quasiparticle gap less the exciton's binding", "method": {"name": "G₀W₀ with the Bethe–Salpeter equation, starting from the crystal as relaxed in r²SCAN+rVV10", "program": "dft", "as_run": ["Optical gap by G₀W₀ and the Bethe–Salpeter equation, in the DFT code, from r²SCAN's states on its structure from r²SCAN+rVV10. Spin–orbit coupling, phonons and the ions' screening are left out."], "by_quantity": ["optical gap: G₀W₀ and the Bethe–Salpeter equation, for the lowest exciton, which may be dark or indirect"], "in_general": "The lowest singlet exciton's binding energy is taken off G₀W₀'s gap from r²SCAN. Spin–orbit coupling, phonons and the ions' screening are left out. The result missed 45 measured optical gaps above 3 eV by 0.4 eV on average, against HSE06's 0.8. It averaged 0.3 eV too low above 5 eV. Those tests extrapolated the basis, where this calculation takes the DFT code's correction for it, and their errors needn't hold where compact d or f levels form a band edge. The DFT code calculates the quasiparticle levels and solves the equation. Our own scripts extrapolate both in k-points, apply the DFT code's correction for the incomplete basis, subtract the binding from the gap, and use the Wannier–Mott formula for an exciton that is too wide.", "caveats": ["No parameter was fitted to measurement, but r²SCAN is G₀W₀'s usual start here because it came nearest to measured gaps in tests, which may have included this crystal."]}, "notes": ["Optical gap by G₀W₀ and the Bethe–Salpeter equation, in the DFT code, from r²SCAN's states on its structure from r²SCAN+rVV10. Spin–orbit coupling, phonons and the ions' screening are left out."], "caution": "Some of these results are doubtful; see the notes after them.", "values": {"optical_gap_by_G₀W₀_and_the_Bethe–Salpeter_equation_in_eV": 3.81, "energy_of_the_lowest_direct_exciton_by_G₀W₀_and_the_Bethe–Salpeter_equation_in_eV": 3.86, "excess_of_the_least_direct_gap_over_the_band_gap_by_G₀W₀_before_the_exciton_in_eV": 0.05, "binding_energy_of_the_exciton_that_the_optical_gap_counts_in_eV": 0.59, "band_gap_by_G₀W₀_before_the_exciton_in_eV": 4.4, "is_found_to_have_a_dark_or_weak_lowest_exciton_with_no_bright_line_within_0.4_eV_(counted_as_no_if_its_brightness_isn't_calculated)": false}, "structure": {"cell": {"a": 5.367, "b": 7.411, "c": 15.127}, "sites": [["Ag", "8c", 0.2399, 0.1543, 0.2109], ["I", "8c", 0.2243, 0.5969, 0.9189], ["O", "8c", 0.0133, 0.7099, 0.4137], ["O", "8c", 0.0164, 0.5778, 0.0878], ["O", "8c", 0.1719, 0.0968, 0.8037]], "relaxed_in": "r²SCAN+rVV10", "starting_structure": "a calculated one from the Materials Project"}, "notes_on_the_results": {"notes": ["Band gap by G₀W₀: 4.40 eV, indirect, from a point near k = (0, 0.3, 0) to Γ. At their nearest, the two edges' k-points lie 0.25 Å⁻¹ apart. The least direct gap is 4.45 eV, at Γ. Other k-points, in another valley or along a flat band, lie so near an edge in energy that whether the gap is direct is too close to tell. Taken at face value, the valence band is 0.05 eV lower at Γ than at a point near k = (0, 0.3, 0). Here k is in the reciprocal axes of the conventional cell.", "On r²SCAN's bands, all moved by one shift, the equation binds the lowest singlet exciton by 0.62 eV below the least direct gap, with an electronic permittivity of 4.23 in the random-phase approximation, after numerical corrections to the 0.55 and 0.54 eV that meshes of 24 and 40 k-points give. On G₀W₀'s own levels, by a run on a coarse mesh, that becomes 0.59 eV.", "The lowest singlet is dark, with an oscillator strength under 0.0001 per nm³. It sets the optical gap all the same, since it can still absorb a little, by itself or with a phonon. The first bright line lies about 96 meV above it.", "Optical gap: 3.81 eV, with a numerical error of about 0.25 eV. That error's share from the basis isn't measured for this crystal, but is taken as 40% of G₀W₀'s correction for it, and at least 0.25 eV. The binding energy is taken off the band gap, which lies a little under the least direct one.", "The compact d levels of Ag converge very slowly with the basis in GW, so where they form a band edge, the gap rests on the DFT code's correction for that basis, and may be off by a few tenths of an eV. Spin–orbit coupling narrows r²SCAN's gap by 0.05 eV, which isn't included."], "on_the_method": {"caveats": ["The compact d levels of Ag converge very slowly with the basis in GW, so where they form a band edge, the gap rests on the DFT code's correction for that basis, and may be off by a few tenths of an eV."], "uncertainty_of_the_calculation": {"optical gap": "0.25 eV"}}}, "run_times": {"this_calculation": ["G₀W₀@r²SCAN quasiparticle energies with their ground state (40 atoms, 6 k-points, 1,582 bands, 100 eV screening cutoff): 2.7 min on 16 vCPUs (AMD EPYC).", "G₀W₀@r²SCAN quasiparticle energies with their ground state (40 atoms, 18 k-points, 1,582 bands, 100 eV screening cutoff): 4.1 min on 60 vCPUs (AMD EPYC).", "G₀W₀@r²SCAN quasiparticle energies without the basis correction, with their ground state (40 atoms, 18 k-points, 1,582 bands, 100 eV screening cutoff): 3.9 min on 16 vCPUs (Intel Xeon).", "G₀W₀@r²SCAN quasiparticle energies with the basis correction, with their ground state (40 atoms, 18 k-points, 1,026 bands, 100 eV screening cutoff): 3.9 min on 16 vCPUs (Intel Xeon).", "r²SCAN+rVV10 single point with band energies (40 atoms, 18 k-points, bands at 7 k-points): 30 s on 16 vCPUs (Intel Xeon).", "r²SCAN single point (40 atoms, 18 k-points): 33 s on 4 vCPUs (AMD EPYC).", "r²SCAN single point (40 atoms, 64 k-points): 38 s on 16 vCPUs (Intel Xeon).", "r²SCAN single point with band energies, 4 runs (40 atoms): from 20 s (18 k-points, bands at 11 k-points) to 62 s (64 k-points, bands at 53 k-points) on 16 vCPUs, summing to 3.1 min.", "r²SCAN single point with band energies (40 atoms, 18 k-points, bands at 2 k-points): 29 s on 4 vCPUs (AMD EPYC).", "r²SCAN DFPT permittivity and Born charges with their ground state (40 atoms, 40 k-points, 160-point k-mesh for the field's response in a reduced basis): 9.4 min on 16 vCPUs (AMD EPYC).", "BSE@r²SCAN singlet and triplet excitons with their ground state and RPA screening, 4 runs (40 atoms, 33 valence and 12 conduction bands, 483 empty bands in the screening, 50 eV screening cutoff): from 4.1 min (8 k-points) to 54 min (40 k-points) on 16 vCPUs (Intel Xeon), summing to 94 min.", "BSE@r²SCAN singlet and triplet excitons with their ground state and RPA screening (40 atoms, 8 k-points, 87 valence and 45 conduction bands, 1,577 empty bands in the screening, 110 eV screening cutoff): 23 min on 32 vCPUs (Intel Xeon).", "BSE@G₀W₀@r²SCAN singlet exciton with its quasiparticle energies and ground state (40 atoms, 24 k-points, 33 valence and 12 conduction bands, 1,366 empty bands in the screening, 100 eV screening cutoff): 2.4 h on 16 vCPUs (AMD EPYC).", "r²SCAN+SOC single point with band energies (40 atoms, 18 k-points, with a search for the band edges over many further k-points): 1.8 min on 16 vCPUs (AMD EPYC).", "Together these used 87 vCPU-hours."]}}